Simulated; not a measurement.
{"material": "amorphous SiO₂/largely crystalline HfO₂ with an oxide layer of 75% Zr and 25% Gd", "family": "dipole layers between amorphous silica and largely crystalline hafnia", "design": {"dopant": "Gd", "codopant": "Zr", "share": 75}, "added_cations_1e14_per_cm2": {"Gd": 1.81, "Zr": 5.44}, "method": "Learned potentials made this structure. NEP89 quenched the two films, and PET-MAD relaxed them, and then, with every mass set to 25 u, melted the middle of the stack at 5000 K, held it at 3200 K for 4.5 ps, cooled it to 1400 K in 9 ps and then to 100 K, and relaxed it. r²SCAN in VASP at 420 eV (PAW, Γ point, dipole correction) then relaxed it for up to 12 steps, towards 0.12 eV/Å. Atoms tagged 0 stayed where the potentials put them, and those tagged 2 moved as one body. A threshold shift is the vacuum step of a blank, which is the same stack with a layer of HfO₂, less this stack's. The learned potential is poor for open 4f shells, so it melted Y in place of Gd, and only the DFT relaxation tells the two apart. There Gd is trivalent, with its 4f electrons held in the core, so their levels are left out of the gap. Our DFT code has no PAW file of Eu, Gd or Yb with 4f in the core, so VASP calculated these cells. The undoped ones are our DFT code's.", "check_against_measurements": "This method missed its check: for six elements, differences between mean shifts were 0.32 V off, where 0.25 was allowed and predicting no change gives 0.44. That supports a large change's direction, and not its size. The other quantities are unchecked. Measured with Gd alone, in other stacks: about −0.35 V from a cap of unknown dose, though +0.11 V without the gate's silicon overlayer (Caraveo-Frescas et al., Applied Physics Letters, 2012). No measured shift was compared for Zr.", "limits": "There is no silicon channel, gate metal or fixed charge, and the layer was put at the interface by hand. The potentials have no explicit long-range electrostatics. PET-MAD's energies favour large dipoles more than r²SCAN's do, so it probably exaggerates differences between layers. The slab's free faces can set its gap. The melt's height is fixed by an assumed volume for each oxide, which the added thickness mostly repeats.", "note": "This is one small glass. Its step scatters from glass to glass by 0.6 to 1.2 V, depending on the layer, so only the mean of many is a prediction. A state's shares are of its weight inside VASP's PAW spheres, and another division would give other shares.", "zero_of_the_shifts": "The blank only adds HfO₂ to HfO₂, which should shift nothing, yet its vacuum step lies 0.26 ± 0.05 V from that of the stack with no layer, for an unknown cause. So the zero of these shifts is unsure by about that much, and those from the blank were mostly more negative than the measured ones. This layer's mean shift is negative from the blank and positive from the stack with no layer, so the calculation doesn't show which way it moves a threshold.", "threshold_shift_of_all_cells_V": {"mean": -0.094, "standard_error": 0.072, "cells": 128, "mean_from_the_stack_with_no_layer": 0.171}, "r2SCAN": {"vacuum_step_hafnia_less_silica_eV": -0.325, "slab_gap_eV": 4.191, "highest_filled_state_shares": {"O": 0.92, "Si": 0.0, "Hf": 0.06, "Gd": 0.0, "Zr": 0.02}, "lowest_empty_state_shares": {"O": 0.23, "Si": 0.09, "Hf": 0.16, "Gd": 0.13, "Zr": 0.39}, "threshold_shift_V": -0.644, "largest_force_left_eV_per_angstrom": 0.304, "dopants": {"Gd": {"effective_coordination_number": 5.48, "oxygen_bond_angstrom": 2.312, "share_of_its_oxygens_on_Si": 0.46, "share_of_its_oxygens_on_Hf": 0.38}, "Zr": {"effective_coordination_number": 4.87, "oxygen_bond_angstrom": 2.051, "share_of_its_oxygens_on_Si": 0.39, "share_of_its_oxygens_on_Hf": 0.39}}, "Si_O_Si_bridges": 42, "oxygens_on_one_Si": 12, "O_O_bonds": 0}, "structure_from_the_learned_potentials": {"cell_angstrom": [10.5, 10.5, 30.0], "elements": "O O O Si O O Si O O Si Si Si O O Si Si O Si O Si O Si Si Si O O Si O Si O O O Si Si O O Si O O Si O O Si O O O O O O O O O O Si O Si Si O O Si O O O O O O O O Si O O O O Hf Hf O O O O O O O O Hf Hf O O Hf O O O Hf O O O O Hf Hf O O O O Hf O Hf O O O Hf O Hf Hf O O O O O Hf Hf Hf O O O Hf Hf O O Hf O Hf O O O Hf O Hf O O O O Hf O Hf O O Gd Zr Zr O Zr Gd Zr O Zr O O O O O O Zr O O O O O O", "tags": "01101111001111000100001000001101110101111011110100001100111001111000101021211221222121121211111111222211122221221211122112212211122222112112221111111111111111111111111", "positions_angstrom": [[9.99, 1.163, 5.695], [6.697, 1.124, 11.401], [5.025, 0.417, 13.41], [6.334, 0.602, 7.484], [10.442, 8.35, 9.678], [0.55, 5.135, 14.013], [6.968, 2.935, 15.311], [2.474, 8.961, 9.338], [8.33, 4.993, 8.187], [7.31, 4.896, 9.451], [1.173, 2.793, 9.055], [4.028, 8.901, 9.867], [8.268, 9.598, 10.849], [0.235, 3.518, 10.188], [10.016, 8.405, 8.075], [2.273, 7.023, 7.305], [2.165, 5.665, 6.406], [8.154, 6.244, 11.767], [5.89, 4.426, 8.771], [10.462, 2.546, 6.484], [2.137, 4.033, 8.476], [7.879, 7.685, 6.261], [3.371, 8.796, 14.994], [8.198, 4.75, 6.57], [9.816, 9.944, 7.574], [5.176, 10.099, 6.932], [4.969, 8.501, 7.154], [7.59, 0.715, 6.466], [6.539, 0.82, 13.012], [7.281, 6.208, 10.374], [8.616, 7.689, 7.699], [7.642, 5.2, 12.892], [9.26, 2.861, 10.728], [1.273, 8.917, 10.432], [2.608, 6.528, 8.83], [7.961, 3.736, 10.369], [9.007, 10.452, 6.249], [4.495, 8.986, 16.109], [1.679, 7.806, 11.583], [7.674, 0.458, 10.262], [1.37, 10.379, 11.095], [3.49, 7.952, 6.71], [8.49, 9.169, 12.394], [9.719, 5.752, 11.574], [8.957, 1.437, 10.038], [6.939, 2.086, 13.929], [8.546, 9.016, 5.498], [9.518, 2.746, 12.298], [6.987, 0.029, 8.849], [0.841, 7.789, 7.354], [8.214, 6.169, 5.727], [1.482, 3.083, 6.123], [4.263, 8.018, 11.198], [3.572, 1.077, 13.746], [6.249, 7.796, 6.416], [5.566, 3.624, 7.372], [3.215, 7.281, 12.186], [7.962, 7.669, 12.463], [2.262, 1.809, 9.684], [2.477, 4.132, 6.891], [10.492, 2.224, 8.066], [7.347, 2.099, 16.683], [2.954, 1.495, 12.282], [4.077, 10.486, 10.367], [5.015, 7.136, 18.368], [5.664, 2.043, 7.684], [4.088, 3.887, 6.744], [4.992, 8.235, 8.743], [2.724, 0.786, 10.857], [6.736, 4.058, 6.323], [2.965, 5.733, 11.921], [9.41, 3.754, 6.14], [3.54, 0.413, 22.489], [8.863, 0.382, 20.481], [2.127, 5.67, 22.974], [2.391, 2.227, 20.676], [2.417, 9.124, 20.821], [8.748, 2.171, 24.453], [8.75, 9.167, 24.454], [2.384, 5.718, 20.87], [1.012, 0.42, 22.688], [6.263, 3.922, 22.689], [0.69, 9.171, 24.5], [6.429, 5.715, 18.916], [10.044, 0.42, 24.081], [2.364, 4.169, 18.888], [10.369, 4.059, 18.877], [2.128, 9.17, 22.974], [5.111, 3.788, 18.458], [8.749, 5.672, 24.456], [4.902, 2.095, 20.455], [9.066, 3.796, 20.475], [7.572, 2.162, 20.873], [10.01, 7.726, 15.216], [7.599, 5.655, 20.713], [2.808, 5.175, 16.01], [3.793, 7.38, 20.215], [6.327, 2.087, 19.011], [8.791, 7.414, 22.496], [3.498, 9.168, 24.447], [8.792, 0.416, 22.497], [0.689, 2.171, 24.501], [1.018, 5.72, 19.353], [2.251, 7.392, 18.841], [1.252, 2.33, 18.752], [6.264, 0.422, 22.688], [3.538, 3.917, 22.49], [1.01, 3.92, 22.686], [4.791, 7.42, 24.075], [10.135, 1.982, 20.297], [7.38, 9.171, 22.981], [2.126, 2.171, 22.973], [4.787, 9.139, 19.91], [5.937, 2.17, 24.502], [4.906, 5.62, 20.416], [7.768, 3.712, 18.89], [2.041, 0.323, 18.926], [4.791, 0.419, 24.074], [10.044, 3.92, 24.08], [1.045, 9.057, 19.078], [7.828, 0.64, 18.805], [1.013, 7.419, 22.687], [6.265, 7.422, 22.69], [3.789, 3.888, 20.299], [4.791, 3.92, 24.074], [5.938, 5.67, 24.502], [10.124, 5.645, 20.788], [5.628, 9.074, 17.847], [7.465, 7.546, 18.92], [7.378, 2.171, 22.98], [3.496, 2.168, 24.444], [3.498, 5.671, 24.445], [0.691, 5.669, 24.5], [10.044, 7.419, 24.079], [10.035, 2.082, 17.422], [8.815, 7.472, 20.43], [3.54, 7.416, 22.489], [5.089, 0.541, 18.383], [7.692, 9.181, 20.951], [8.789, 3.918, 22.497], [7.379, 5.671, 22.982], [5.938, 9.172, 24.502], [3.665, 0.371, 20.21], [10.161, 9.291, 20.461], [10.419, 5.534, 16.862], [8.822, 7.509, 17.081], [0.341, 9.396, 14.61], [8.814, 0.456, 16.925], [10.189, 7.302, 18.857], [9.348, 4.363, 13.409], [1.402, 5.709, 10.463], [1.196, 6.181, 15.51], [2.501, 2.276, 17.236], [3.771, 3.511, 16.403], [8.44, 3.764, 15.174], [1.964, 8.211, 15.593], [10.206, 9.62, 17.602], [2.72, 10.222, 14.33], [9.722, 0.335, 15.142], [10.042, 9.268, 12.803], [9.032, 3.973, 17.23], [7.696, 5.582, 17.232], [7.532, 10.086, 13.332], [5.667, 3.771, 15.619], [7.382, 9.304, 16.851], [3.551, 2.293, 14.738], [3.575, 7.785, 13.69]]}, "structure_after_r2SCAN": {"cell_angstrom": [10.5, 10.5, 30.0], "elements": "O O O Si O O Si O O Si Si Si O O Si Si O Si O Si O Si Si Si O O Si O Si O O O Si Si O O Si O O Si O O Si O O O O O O O O O O Si O Si Si O O Si O O O O O O O O Si O O O O Hf Hf O O O O O O O O Hf Hf O O Hf O O O Hf O O O O Hf Hf O O O O Hf O Hf O O O Hf O Hf Hf O O O O O Hf Hf Hf O O O Hf Hf O O Hf O Hf O O O Hf O Hf O O O O Hf O Hf O O Gd Zr Zr O Zr Gd Zr O Zr O O O O O O Zr O O O O O O", "tags": "01101111001111000100001000001101110101111011110100001100111001111000101021211221222121121211111111222211122221221211122112212211122222112112221111111111111111111111111", "positions_angstrom": [[9.99, 1.163, 5.695], [6.649, 1.069, 11.366], [4.946, 0.323, 13.378], [6.334, 0.602, 7.484], [10.436, 8.33, 9.673], [0.53, 5.12, 13.93], [6.803, 2.934, 15.206], [2.472, 8.939, 9.337], [8.33, 4.993, 8.187], [7.31, 4.896, 9.451], [1.173, 2.787, 9.057], [4.022, 8.888, 9.874], [8.314, 9.589, 10.867], [0.223, 3.488, 10.189], [10.016, 8.405, 8.075], [2.273, 7.023, 7.305], [2.165, 5.665, 6.406], [8.148, 6.243, 11.76], [5.89, 4.426, 8.771], [10.462, 2.546, 6.484], [2.137, 4.033, 8.476], [7.879, 7.685, 6.261], [3.288, 8.712, 15.018], [8.198, 4.75, 6.57], [9.816, 9.944, 7.574], [5.176, 10.099, 6.932], [4.969, 8.501, 7.154], [7.59, 0.715, 6.466], [6.446, 0.764, 12.969], [7.278, 6.213, 10.364], [8.616, 7.689, 7.699], [7.61, 5.183, 12.858], [9.246, 2.837, 10.727], [1.266, 8.891, 10.432], [2.608, 6.528, 8.83], [7.963, 3.726, 10.351], [9.007, 10.452, 6.249], [4.384, 8.906, 16.158], [1.696, 7.799, 11.588], [7.673, 0.426, 10.266], [1.323, 10.371, 11.047], [3.49, 7.952, 6.71], [8.5, 9.167, 12.427], [9.701, 5.733, 11.556], [8.939, 1.423, 10.024], [6.795, 2.075, 13.836], [8.546, 9.016, 5.498], [9.492, 2.728, 12.299], [6.987, 0.029, 8.849], [0.841, 7.789, 7.354], [8.214, 6.169, 5.727], [1.482, 3.083, 6.123], [4.268, 8.017, 11.208], [3.499, 0.979, 13.758], [6.249, 7.796, 6.416], [5.566, 3.624, 7.372], [3.231, 7.264, 12.2], [7.981, 7.658, 12.476], [2.265, 1.812, 9.687], [2.477, 4.132, 6.891], [10.492, 2.224, 8.066], [7.197, 2.078, 16.566], [2.89, 1.451, 12.304], [4.049, 10.475, 10.374], [4.704, 7.058, 18.344], [5.664, 2.043, 7.684], [4.088, 3.887, 6.744], [4.992, 8.235, 8.743], [2.69, 0.769, 10.862], [6.736, 4.058, 6.323], [3.004, 5.717, 11.899], [9.41, 3.754, 6.14], [3.218, 0.347, 22.405], [8.564, 0.34, 20.412], [1.805, 5.604, 22.89], [2.081, 2.142, 20.615], [2.083, 9.039, 20.723], [8.426, 2.105, 24.37], [8.428, 9.101, 24.371], [2.05, 5.684, 20.806], [0.69, 0.354, 22.605], [5.941, 3.855, 22.605], [0.368, 9.105, 24.417], [6.096, 5.632, 18.852], [9.722, 0.353, 23.997], [2.047, 4.112, 18.881], [10.082, 3.981, 18.832], [1.806, 9.104, 22.89], [4.851, 3.712, 18.375], [8.427, 5.605, 24.372], [4.575, 2.037, 20.381], [8.78, 3.72, 20.406], [7.244, 2.076, 20.808], [9.897, 7.627, 15.155], [7.262, 5.631, 20.606], [2.67, 5.1, 16.025], [3.455, 7.292, 20.15], [6.043, 2.01, 19.004], [8.469, 7.348, 22.413], [3.176, 9.101, 24.363], [8.47, 0.349, 22.414], [0.367, 2.105, 24.418], [0.69, 5.656, 19.288], [1.924, 7.307, 18.747], [0.997, 2.264, 18.685], [5.942, 0.356, 22.605], [3.216, 3.851, 22.407], [0.688, 3.854, 22.602], [4.469, 7.354, 23.992], [9.819, 1.927, 20.245], [7.058, 9.105, 22.898], [1.804, 2.105, 22.89], [4.476, 9.039, 19.904], [5.615, 2.104, 24.418], [4.574, 5.528, 20.34], [7.494, 3.594, 18.844], [1.75, 0.252, 18.858], [4.469, 0.353, 23.99], [9.722, 3.853, 23.996], [0.762, 8.985, 18.944], [7.569, 0.587, 18.72], [0.691, 7.353, 22.604], [5.943, 7.355, 22.607], [3.47, 3.81, 20.264], [4.469, 3.853, 23.991], [5.616, 5.603, 24.419], [9.782, 5.585, 20.698], [5.468, 8.961, 17.924], [7.105, 7.535, 18.81], [7.056, 2.105, 22.897], [3.174, 2.102, 24.361], [3.176, 5.605, 24.362], [0.369, 5.603, 24.417], [9.722, 7.353, 23.996], [9.81, 1.974, 17.413], [8.469, 7.428, 20.334], [3.218, 7.349, 22.406], [4.865, 0.427, 18.401], [7.385, 9.125, 20.866], [8.467, 3.852, 22.414], [7.057, 5.604, 22.899], [5.616, 9.106, 24.418], [3.367, 0.288, 20.151], [9.823, 9.272, 20.249], [10.203, 5.418, 16.791], [8.549, 7.393, 16.924], [0.211, 9.39, 14.812], [8.572, 0.376, 16.832], [9.846, 7.242, 18.778], [9.303, 4.338, 13.42], [1.396, 5.681, 10.491], [1.058, 6.107, 15.516], [2.296, 2.236, 17.216], [3.641, 3.446, 16.412], [8.279, 3.763, 15.116], [1.877, 8.105, 15.584], [10.117, 9.483, 17.264], [2.644, 10.143, 14.357], [9.471, 0.352, 15.065], [10.027, 9.277, 12.926], [8.776, 3.861, 17.197], [7.437, 5.481, 17.239], [7.451, 10.048, 13.306], [5.515, 3.779, 15.542], [7.192, 9.251, 16.813], [3.501, 2.17, 14.779], [3.57, 7.749, 13.705]]}, "run_times": ["melt and quench of 2 cells with the learned potential PET-MAD, 64 runs (167 atoms): 2,199 to 8,080 s each on 4 vCPUs (AMD EPYC, Intel Xeon).", "r²SCAN relaxation in VASP, 128 runs (167 atoms): 835 to 5,429 s each on 16 vCPUs (AMD EPYC, Intel Xeon).", "HSE06 single point in VASP, 4 runs (167 atoms): 1,705 to 3,071 s each on 16 vCPUs (AMD EPYC, Intel Xeon)."]}